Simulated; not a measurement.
{"formula": "Mg3ZnO4", "space_group": "Pmmm", "property": "self-trapping of a carrier as a small polaron", "of": {"carrier": "electron"}, "method": {"name": "r²SCAN supercell at one k-point, searched from several distortions in PBEsol, with the carrier's self-interaction avoided by taking its energy from an orbital of the distorted, neutral cell and its forces from a run with a twentieth of it", "program": "VASP 6.6.1, with our DFT code for the permittivities", "known_error": "In 34 cases in oxides and halides, of which only three were free holes, it agreed with measurement on whether a carrier traps itself."}, "notes": ["A starting distortion around a single atom was calculated for Zn, and for no other element.", "Only a few of the crystal's bonds and sites were distorted, so a trap elsewhere isn't ruled out.", "The remaining notes are on the crystal's structure and ground state.", "The gap in r²SCAN is typically 20 to 30% too narrow, by our tests."], "caution": "Some of these results are doubtful; see the notes after them.", "values": {"trapping_energy_eV": 0.0}, "structure": {"cell": {"a": 2.988, "b": 4.219, "c": 5.968}, "sites": [["Mg", "1a", 0, 0, 0], ["Mg", "2t", 0.5, 0.5, 0.2501], ["Zn", "1c", 0, 0, 0.5], ["O", "1e", 0, 0.5, 0], ["O", "1g", 0, 0.5, 0.5], ["O", "2s", 0.5, 0, 0.2447]], "relaxed_in": "r²SCAN", "starting_structure": "a calculated one from the Alexandria database"}, "ground_state": {"method": "r²SCAN", "program": "our DFT code", "energy_above_hull_meV_per_atom": 23, "magnetic_order": "none"}, "notes_on_the_results": {"notes": ["The supercell has 96 atoms, and its images lie 10.3 Å apart. In that cell, at one mean-value k-point, away from Γ, VASP relaxed two starting distortions with PBEsol, in which none bound the electron, and then the likeliest of them with r²SCAN. In r²SCAN, at that k-point, the undistorted cell's lowest empty orbital is 51% on O, 35% on Zn and 14% on Mg, counting only what lies within spheres about the atoms, which would miss much of it if it is s-like.", "No self-trapped electron was found. From the likeliest starting structure it spread too far to count as localised in both functionals, even when the forces that it exerts on the atoms were artificially increased. So the trapping energy is given as 0. A large polaron, wider than the cell, isn't ruled out.", "Another form of this crystal is 1 meV per atom lower, so this one may be unstable to a distortion that this supercell can't hold."]}, "run_times": {"this_property": ["Our DFT code, r²SCAN single point (8 atoms, 120 k-points): 6 s on 4 vCPUs (AMD EPYC).", "Our DFT code, r²SCAN DFPT Γ-point phonons, permittivity and Born charges with their ground state (8 atoms, 120 k-points, further k-points of its own for the field's response): 13 s on 16 vCPUs (AMD EPYC).", "pydefect, finite-size charge corrections, 2 runs: 2 s each on 4 vCPUs."]}}